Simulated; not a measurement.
{"formula": "Nb2S9", "space_group": "P-1", "property": "point defect", "of": {"defect": "Br on S's site", "site": ["S", "2i", 0.3978, 0.0927, 0.2061]}, "method": {"name": "r²SCAN+rVV10 supercell at one k-point, searched from several starting structures in PBEsol, corrected for its size, and set against HSE06's band edges", "program": "VASP 6.6.1, with our DFT code for the band edges and the permittivity, and pydefect 0.10.1 for the correction"}, "notes": ["Only the nearest neighbours are listed, so longer bonds may be left out.", "The remaining notes are on the crystal's structure and ground state.", "The gap in r²SCAN+rVV10 is typically 20 to 30% too narrow, by our tests."], "caution": "Some of these results are doubtful; see the notes after them.", "values": {"host_band_gap_eV": 2.04, "stable_charges": [0, -1], "transition_levels": [{"charges": "0/-1", "above_valence_band_eV": 0.69, "below_conduction_band_eV": 1.35}], "formation_energy_with_fermi_level_at_valence_band_top_eV": {"+1": 1.14, "0": 1.01, "-1": 1.7}, "formation_energy_with_fermi_level_in_mid_gap_eV": 0.68, "growth_for_these_energies": {"favours_the_defect": "most", "chemical_potentials_from_elements_at_0_K_eV": {"Br": -1.08, "S": 0.0}, "in_equilibrium_with": ["the phases into which the crystal would decompose, in its place", "Br₂ gas at 1000 K and 1 bar", "elemental S"]}, "unpaired_electrons": {"0": 1, "-1": 0}, "capture_of_a_carrier": {"charge_before": 0, "captures": "electron", "zero_phonon_line_eV": 1.35, "relaxation_energy_eV": 0.19, "mean_phonon_energy_meV": 34, "huang_rhys_factor": 5.4, "classical_barrier_to_nonradiative_capture_eV": 1.84, "emission_peak_if_radiative_eV": 1.17, "emission_width_at_300_K_eV": 0.25}}, "structure": {"cell": {"a": 7.793, "b": 8.143, "c": 7.886, "alpha": 98.66, "beta": 91.12, "gamma": 94.31}, "sites": [["Nb", "2i", 0.0921, 0.1371, 0.1006], ["Nb", "2i", 0.4133, 0.3958, 0.3591], ["S", "2i", 0.0087, 0.5847, 0.7934], ["S", "2i", 0.0323, 0.8592, 0.1928], ["S", "2i", 0.0916, 0.3104, 0.4102], ["S", "2i", 0.1781, 0.0031, 0.8114], ["S", "2i", 0.2301, 0.4304, 0.084], ["S", "2i", 0.3503, 0.6933, 0.4632], ["S", "2i", 0.3978, 0.0927, 0.2061], ["S", "2i", 0.4258, 0.3343, 0.6635], ["S", "2i", 0.4398, 0.7371, 0.8947]], "relaxed_in": "r²SCAN+rVV10", "starting_structure": "a guess, made by putting other elements into another crystal's structure, and relaxing or resizing it with learned potentials"}, "ground_state": {"method": "r²SCAN+rVV10", "program": "our DFT code", "energy_above_hull_meV_per_atom": 26, "magnetic_order": "none"}, "notes_on_the_results": {"notes": ["Charges from +1 to −1 were calculated, in a supercell of 66 atoms whose images lie 11.2 Å apart. There, at one mean-value k-point, away from Γ, VASP relaxed twelve defect structures with PBEsol, and then, with r²SCAN+rVV10, the best at each charge that the defect held. A relaxation stops, often at its first step in the second functional, once it is predicted to gain under 4 meV more in the first or 8 meV in the second, and that gain is counted. One that runs out of steps may have up to 50 meV left. The size correction (after Kumagai and Oba) uses a static permittivity of 5.3 to 9.1 by axis. Of three sites it is on the one that is lowest at a charge of +1, by 0.25 and 0.27 eV in PBEsol. Its other charges were started only there, and on another site its levels may differ. Of the nine sites that S has, only three were calculated.", "Aligned by the mean electrostatic potential, HSE06's valence-band top lies 0.35 eV below r²SCAN+rVV10's, and its conduction-band bottom 0.37 eV above r²SCAN+rVV10's, whose gap is 1.33 eV with the supercell's settings. Unless it is said below, a deep level stays put while those edges move, so its depth changes by that edge's shift.", "No positive state was found to be stable in the gap (though the crossing (+1/0) lies only 0.13 eV inside the valence band).", "At a charge of 0, with one unpaired electron and 67% of the atoms' spin on two Nb, it has 2 Nb at 2.72 Å and 3 S at 3.21 to 3.29 Å, where S had 3 S at 2.06 to 3.37 Å and 2 Nb at 2.57 Å, and lies 0.7 Å off the site, and one S atom has moved 0.9 Å off its site. At a charge of −1, it has 2 Nb at 2.71 to 2.78 Å and 2 S at 3.21 Å, where S had 2 S at 2.06 to 3.29 Å and 2 Nb at 2.57 Å, and lies 0.6 Å off the site, and one S atom has moved 0.9 Å off its site.", "At a charge of +1 it or the atoms near it can rearrange, but the best such structure that was found misses being stable by 0.13 eV where it comes nearest: it has 2 Nb at 2.69 to 2.74 Å and 1 S at 3.09 Å, where S had 1 S at 2.06 Å and 2 Nb at 2.57 Å, and one S atom has moved 1.1 Å away from the defect's site.", "These energies put the crystal 26 meV per atom above its competing phases of other formulas, which is within the functional's error, so it is taken as level with them, which narrows the chemical potentials' range or fixes them.", "At a charge of 0 the defect can capture an electron from the conduction-band bottom, which frees 1.35 eV. The atoms then move, by 1.5 amu^½ Å in mass-weighted distance, and give 0.19 eV to phonons, so the emission peaks at 1.17 eV. Of that relaxation, 0.03 eV is the correction for the cell's size, mostly for the ions' polarisation beyond it. The motion and its forces are only those within the cell. By the forces that set off that motion, the phonons' mean energy is 34 meV, and so the Huang–Rhys factor is 5.4. That makes the band 0.19 eV wide at half its height in the cold, and 0.25 eV at 300 K. The two states' parabolas cross 1.8 eV up, which is the classical barrier to capture without light. Any error in HSE06's gap passes into these energies. Stiff modes rule the phonons' mean energy, so the Huang–Rhys factor is a lower bound. The electron is taken from its band's edge, though by this method it first traps itself in this crystal, by 0.58 eV, which would lower the zero-phonon line by as much. In our tests in GaN, this method's emission peaks were 0.15 to 0.9 eV too low.", "Br₂ is taken as no richer than at 1000 K and 1 bar, and all else is at 0 K. With the Fermi level less than 0.34 eV below the conduction-band bottom its energy is below zero, so it would form until it had pushed the Fermi level back."], "on_the_method": {"known_error": "Twenty donors' levels were 0.15 eV from measured ones on average, but the seven deeper than 0.1 eV were 0.4 off and the worst 1.4; formation energies were 0.5 eV off for Schottky and Frenkel pairs, nearly all in halides, and a like calculation of neutral oxygen vacancies was 0.8 eV off."}}, "run_times": {"this_property": ["Our DFT code, r²SCAN single point (22 atoms, 3×3×3 k-mesh): 8 s on 4 vCPUs (AMD EPYC).", "Our DFT code, r²SCAN single point (22 atoms, 90 k-points): 12 s on 16 vCPUs (AMD EPYC).", "Our DFT code, r²SCAN single point with band energies, 3 runs (22 atoms, 3×3×3 k-mesh): from 7 s (bands at 15 k-points) to 18 s (bands at 107 k-points) on 16 vCPUs (AMD EPYC), summing to 35 s.", "Our DFT code, HSE06 single point with band energies (22 atoms, 36 k-points, bands at 3 k-points): 4.4 min on 32 vCPUs (AMD EPYC).", "Our DFT code, r²SCAN single point with band energies (22 atoms, 48 k-points, bands at 4 k-points): 10 s on 16 vCPUs (AMD EPYC).", "Our DFT code, r²SCAN DFPT Γ-point phonons, permittivity and Born charges with their ground state (22 atoms, 48 k-points, further k-points of its own for the field's response): 2.6 min on 16 vCPUs (AMD EPYC).", "pydefect, finite-size charge corrections, 13 runs: 2 to 4 s each on 4 vCPUs (AMD EPYC), summing to 33 s.", "Its runs, timed or not, include those on the perfect crystal, and any on an element, but not those behind its hull of competing phases."]}}